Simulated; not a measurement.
{"formula": "Mg3Ir2Al7", "space_group": "C2/c", "property": "Mössbauer parameters", "of": {"nucleus": "193Ir"}, "method": {"name": "r²SCAN", "program": "dft", "known_error": "These runs use's own PAW data, which differ from the ground state's."}, "notes": ["Spin–orbit coupling is left out, which can move the gradients at and beside Ir. In our tests it moved some heavy elements' by next to nothing, and Bi's in Bi₂Se₃ by over half."], "values": {"sites": {"Ir": {"isomer_shift_mm_per_s": 0.47, "quadrupole_splitting_mm_per_s": -0.77, "Vzz_1e21_V_per_m2": -4.59, "asymmetry": 0.74, "Vzz_axis": "at 15° to its shortest bond (to Al)"}}}, "structure": {"cell": {"a": 9.285, "b": 9.53, "c": 9.73, "beta": 93.87}, "sites": [["Mg", "4e", 0, 0.1433, 0.25], ["Mg", "8f", 0.2005, 0.4429, 0.3075], ["Ir", "8f", 0.2461, 0.2774, 0.8481], ["Al", "4e", 0, 0.7631, 0.25], ["Al", "8f", 0.0725, 0.3766, 0.0152], ["Al", "8f", 0.12, 0.0727, 0.9712], ["Al", "8f", 0.2154, 0.3405, 0.5966]], "relaxed_in": "r²SCAN", "starting_structure": "a guess, made by putting other elements into a known structure and scaling its cell"}, "ground_state": {"method": "r²SCAN", "program": "dft", "energy_above_hull_meV_per_atom": 54, "magnetic_order": "none"}, "notes_on_the_results": {"notes": ["The parameters are for atoms at rest. Velocities are for the γ ray of 73 keV. The splitting has the sign of eQVzz, for the ground level's tabulated quadrupole moment Q of +751 mb (Stone, IAEA, INDC(NDS)-0833, 2021).", "By Löwdin's projections in the DFT code, Ir's d orbitals hold 8.39 electrons, and dxy + dx²−y² − (dxz + dyz)/2 − dz² is +0.08, with z along the axis of Vzz. These counts move charge from anions to cations, so they compare only between sites with like neighbours, and to about 0.03 electron. A positive imbalance makes Vzz more positive, but uneven p orbitals, which aren't counted, often outweigh it.", "The isomer shift is against Ir metal, from the density at the nucleus by a straight line that is fitted to the measured shifts of 7 sites. So few sites make the known error itself unsure, and five of them are complex ions, which we calculated in salts of our own choice."]}, "run_times": {"this_property": ["r²SCAN single point with electric field gradients (24 atoms, 500 k-points): 2.3 min on 16 vCPUs (Intel Xeon).", "r²SCAN single point with electric field gradients on a coarser k-mesh as a check (24 atoms, 216 k-points): 98 s on 4 vCPUs (Intel Xeon).", "r²SCAN single point (24 atoms, 216 k-points): 26 s on 16 vCPUs (AMD EPYC).", "Together these used 50 vCPU-minutes."]}}